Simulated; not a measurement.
{"formula": "C8H10O4", "space_group": "P-1", "property": "spin–orbit splittings at the band edges", "method": {"name": "r²SCAN with spin–orbit coupling", "program": "dft", "known_error": "In our tests on 11 semiconductors with no atom heavier than tellurium, r²SCAN's split-off energies were typically 5% under the measured ones (in Carrier and Wei, arXiv:cond-mat/0403409), while its gaps are usually too narrow, and its spin splittings have had only one test against measurement (Sakano et al., arXiv:1205.3005)."}, "notes": ["The bands, and so the gap, were made self-consistent with spin–orbit coupling, with no atom moved.", "The crystal has an inversion, which with time reversal keeps every level twofold, so no band's spins are split.", "Coordinates of k are in the reciprocal axes of the conventional cell.", "The remaining notes are on the crystal's structure and ground state.", "In a crystal of molecules, the gap in r²SCAN+rVV10 was typically 35 to 45% narrower than by G₀W₀ in our tests."], "values": {"r²SCAN_gap_without_the_coupling_eV": 2.64, "r²SCAN_gap_with_the_coupling_eV": 2.64, "valence_top_at": "near k = (0.42, 0.05, −0.28)", "conduction_bottom_at": "zone-boundary point k = (0.5, 0, −0.5)", "valence_spin_splitting_meV": 0, "valence_spin_splitting_coefficient_α_eV_Å": 0, "conduction_spin_splitting_meV": 0, "conduction_spin_splitting_coefficient_α_eV_Å": 0}, "structure": {"cell": {"a": 5.466, "b": 5.636, "c": 6.57, "alpha": 93.48, "beta": 105.11, "gamma": 95.67}, "sites": [["C", "2i", 0.0652, 0.1536, 0.2718], ["C", "2i", 0.1709, 0.9282, 0.3213], ["C", "2i", 0.3112, 0.6861, 0.8926], ["C", "2i", 0.4053, 0.9039, 0.4444], ["H", "2i", 0.0446, 0.7669, 0.2515], ["H", "2i", 0.2271, 0.5793, 0.9958], ["H", "2i", 0.3021, 0.5782, 0.7466], ["H", "2i", 0.4531, 0.7231, 0.4623], ["H", "2i", 0.5068, 0.7572, 0.9736], ["O", "2i", 0.1724, 0.3566, 0.3223], ["O", "2i", 0.1796, 0.8928, 0.8446]], "relaxed_in": "r²SCAN+rVV10", "starting_structure": "a measured one from the Crystallography Open Database"}, "ground_state": {"method": "r²SCAN+rVV10", "program": "dft", "energy_above_hull_meV_per_atom": 245, "magnetic_order": "none"}, "notes_on_the_results": {"notes": ["Without the coupling, neither edge is a threefold level that lies clear of the other bands, so no split-off energy is given.", "The remaining notes are on the crystal's structure and ground state.", "Its volume ends 9% smaller than in the measured structure from which it began. The calculation leaves out thermal and zero-point expansion."]}, "run_times": {"this_property": ["r²SCAN single point (22 atoms, 48 k-points): 11 s on 4 vCPUs (Intel Xeon).", "r²SCAN single point (22 atoms, 200 k-points): 12 s on 16 vCPUs (Intel Xeon).", "r²SCAN single point with band energies, 2 runs (22 atoms, 48 k-points): 3 s (bands at 31 k-points) and 12 s (bands at 194 k-points) on 16 vCPUs.", "r²SCAN single point with band energies (22 atoms, 48 k-points, bands at 15 k-points): 17 s on 4 vCPUs (Intel Xeon).", "r²SCAN+SOC single point with band energies (22 atoms, 48 k-points, with a search for the band edges over many further k-points): 10 s on 16 vCPUs (Intel Xeon).", "Together these used 12 vCPU-minutes."]}}